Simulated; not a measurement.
{"formula": "Ce2AmO6", "space_group": "P-3m1", "property": "optical response and colour of a metal", "method": {"name": "r²SCAN", "program": "dft", "known_error": "In our tests on 21 metals, its reflectance near 633 nm missed the measured one by 4 percentage points in the median, but by 19 to 28 in copper, TiN and AuAl₂, and in an earlier test by 38 in VN."}, "notes": ["The spectrum is that of independent particles, without local fields or spin–orbit coupling. The free electrons' damping isn't calculated, but taken as 0.1 eV. The transitions between bands are smeared by 0.1 eV, and their lifetimes, which would smooth peaks and dips, are left out.", "A reflectance is a flat surface's at normal incidence, and the colour is that of its mirror reflection in daylight. They and ε are means over polarisations. The film is free-standing and has that mean ε, and the sunlight is AM1.5G. The sphere is far smaller than the wavelength, and a value for a range is a mean over photon energy. The dip is the lowest clear local minimum from 390 to 750 nm, and its place is only rough.", "These are the figures of the magnetic order that is given, and can change much with that order. The plasma energy and colour can be far off if the moments are false. Correlation, which makes the electrons of a narrow f band heavier, is left out, so the real plasma energies are probably lower. r²SCAN misplaces the f levels of Ce and Am, so the transitions from or to them are unreliable.", "The lowest plasmon is taken as the first energy at which ε₁ rises through zero with an ε₂ under 2, or under 5 if that zero is sharp. The strongest peak of energy loss can lie far higher.", "The remaining notes are on the crystal's structure and ground state.", "Nearly all the compounds of Am from which the hull is built are copies of like elements' compounds, so a missing competing phase is likelier than usual.", "r²SCAN leaves the 4f electron of trivalent Ce at the Fermi level, which can make an insulator a metal. A partly filled 4f shell has several states in r²SCAN, and a calculation can end in one that is up to 0.1 eV per atom above the lowest.", "A partly filled 5f shell has several states in r²SCAN, and a calculation can end in one that is up to 0.1 eV per atom above the lowest, with another gap and another ranking of the magnetic orders. In our tests against measurement, r²SCAN bound trivalent americium too weakly, by about 0.8 eV for each Am atom, and tetravalent by 0.4. So it can make americium divalent where it really isn't.", "The ground state's moments on americium are the spins alone, without the orbital moments that spin–orbit coupling brings. In trivalent americium, the usual kind, the orbital moment cancels the spin, so americium may really have no moment.", "r²SCAN can give a metal moments that are too large, or that the real one lacks, and can choose the wrong order."], "caution": "The crystal's structure or ground state is in some doubt; see the notes after the results.", "values": {"unscreened_plasma_energy_of_free_electrons_eV": 1.34, "least_unscreened_plasma_energy_over_polarisations_eV": 0.05, "polarisation_of_plasmon_and_onset": "across c", "lowest_plasmon_eV": 0.59, "interband_onset_eV": null, "width_of_clear_window_above_plasmon_eV": 0.4, "reflectance_percent": {"450 nm": 30, "550 nm": 20, "633 nm": 18, "650 nm": 19}, "permittivity_at_633_nm": {"ε1": 5.3, "ε2": 2.3}, "dip_in_reflectance": {"wavelength_nm": 620, "reflectance_percent": 18}, "interband_ε2": {"0.5 eV": 0.32, "0.75 eV": 0.03, "1 eV": 0.77, "1.25 eV": 3.0, "1.5 eV": 4.0, "2 eV": 2.0, "3 eV": 7.9, "5 eV": 4.4}, "colour_CIELAB": {"L*": 52, "a*": 2, "b*": -15, "C*": 15}, "sunlight_absorbed_by_an_opaque_piece_percent": 77, "daylight_through_a_10_nm_film_percent": 77, "width_of_hyperbolic_range_eV": 0.23, "absorption_of_a_small_sphere_in_water_um2_per_um3": {"400 to 700 nm": 6.7, "700 to 1350 nm": 3.8}, "mean_interband_ε2_from_800_to_2500_nm": 1.6}, "structure": {"cell": {"a": 3.807, "c": 9.512}, "sites": [["Ce", "2d", "1/3", "2/3", 0.3332], ["Am", "1a", 0, 0, 0], ["O", "2c", 0, 0, 0.2489], ["O", "2d", "1/3", "2/3", 0.0802], ["O", "2d", "1/3", "2/3", 0.5831]], "relaxed_in": "r²SCAN", "starting_structure": "a guess, made by putting other elements into another crystal's structure, with its cell estimated from like compounds, by learned potentials and a fit to DFT's volumes"}, "ground_state": {"method": "r²SCAN", "program": "dft", "energy_above_hull_meV_per_atom": 11, "magnetic_order": "ferromagnetic", "kind_of_order_is_decided_in_this_method": false}, "notes_on_the_results": {"notes": ["The free electrons' plasma energy is 1.34 eV (1.6 across c and 0.1 along c). The plasmon is given for light polarised across c, where the crystal conducts best. With the transitions between bands, the lowest plasmon lies at 0.59 eV, where that polarisation's ε₁ rises through zero and ε₂, with the free electrons' part, is 1.5. By axis, the lowest plasmons are: 0.59 eV across c and none under 8 eV along c.", "Up to 8 eV, the mean ε₂ of the transitions between bands has local peaks of 4.1 at 1.5 eV, 7.9 at 3.0 eV and 5.1 at 5.4 eV. For light polarised across c, the ε₂ of the transitions between bands is already over 1 at 0.3 eV, the lowest energy that is looked at, so no onset is given. But it falls under 1 higher up. Counting only energies below 5 eV, it stays there longest from 0.42 eV, and that stretch ends at 0.99 eV. It stays under 1 from the plasmon up to 0.99 eV, which is a clear window of 0.40 eV.", "At 633 nm, depending on the polarisation, it reflects 17% across c and 20% along c, a contrast of 3 points.", "Between 0.5 and 5 eV, a small sphere of it in water absorbs with its most prominent peak at 0.51 eV, where its cross-section for each volume is 15 μm² per μm³ and ε is −2.9 + 2.4i for the polarisation that absorbs most. By 5 eV that cross-section has risen further, to 30. The sphere's plasmon needs ε₁ near −3.5 and a small ε₂.", "From 0.3 eV, the lowest energy that is looked at, to 0.53 eV the crystal is hyperbolic: ε₁ is negative for one polarisation and positive for another, and in both larger in size than ε₂. The loss matters least at 0.32 eV, where ε is −18 + 9.0i across c and 7.6 + 0.12i along c. Its upper end is set by the negative ε₁, and just beyond it ε is −1.7 + 2.0i across c.", "The remaining notes are on the crystal's structure and ground state.", "The magnetic order is undecided, since the lowest states are too close to rank with confidence.", "r²SCAN puts the filled 5f levels of americium too high and the empty ones too low, which can close a gap, and then makes its magnetic order unreliable. Such salts are usually insulators, so the real crystal may well have a gap."]}, "run_times": {"this_property": ["r²SCAN single point with independent-particle optics (9 atoms, 1,152 k-points, 74 empty bands, k·p interpolation between the k-points, spin-polarised): 46 min on 16 vCPUs (Intel Xeon)."]}}